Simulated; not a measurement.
{"material": "amorphous B₆₄H₂₉N₇ at 2.025 g/cm³", "family": "covalent amorphous films", "design": {"base": "B", "second": "H", "second_percent": 29, "third": "N", "third_percent": 7, "fourth": null, "fourth_percent": 0, "packing": 91}, "nominal_atomic_percent": {"B": 64.0, "H": 29.0, "N": 7.0}, "method": "One cell of this glass, which learned potentials quenched from the melt and DFT then relaxed. One cell's values scatter about the glass's. Springs hindered gas molecules from forming while it was hot, and where there is Si they also hinder any O from bonding to C or H. The density is an input. So fast a quench leaves far more dangling bonds than a real film has, and the composition may really crystallise or unmix. VASP then calculated the cells in r²SCAN+rVV10 at one k-point, without spin. A learned potential proposes how the ions follow a strain or a field, and directions in which it slides are pinned. That can leave one cell's modulus a fifth too high. The moduli are Voigt's averages, an upper bound. Neighbours are counted within 0.4 Å of the sum of their covalent radii but not across four-membered rings, and their means are over the atoms other than hydrogen. The mean bond length averages each kind of bond's median, and leaves out bonds to hydrogen. The formation energy is from the elements' crystals and molecules, with no correction. The electrons' responses are plain r²SCAN's. The spectrum is of independent electrons on a finer mesh, with the empty bands raised by HSE06's shift. The index is at 633 nm, from ε∞ in a finite field, with that spectrum's dispersion.", "check_against_measurements": {"summary": "Against measurements on deposited films, at their measured densities, this method's mean error, and its root-mean-square error in a change, were: Young's modulus 15% high and 31% (9 cases, and 4 with no value); index 31% high and 76% (10 cases, and 7 with no value); dielectric constant κ 4% low and 23% (13 cases, and 1 with no value). Over amorphous materials of all sorts, they were 1% high and 2% for 50 bond lengths, and 1% high and 13% for 53 coordination numbers. The index did no better than predicting no change. No formation energy or thermal conductivity was compared.", "properties": {"Young's modulus": {"bar": "missed, with an error in a change of 31%, against a bar of 22% and 143% for predicting no change", "least_change_taken_as_resolved": "37%"}, "dielectric constant κ": {"bar": "missed, with an error in a change of 23%, against a bar of 15% and 40% for predicting no change", "least_change_taken_as_resolved": "27%"}, "mean bond length": {"bar": "missed, with an error in a change of 2.7% among films, against a bar of 2% and 22% for predicting no change", "least_change_taken_as_resolved": "4%"}, "mean coordination number": {"bar": "missed, with an error in a change of 13% (15% among films), against a bar of 10% and 69% for predicting no change", "least_change_taken_as_resolved": "17%"}}, "failed": {"refractive index": "an error in a change of 76%, against a bar of 3.5% and 18% for predicting no change"}}, "caution": "Some of these results are doubtful; see the notes after them.", "atoms_in_the_cell": {"B": 82, "H": 37, "N": 9}, "density_g_per_cm3": 2.025, "youngs_modulus_gpa": 213.344, "mean_coordination": 5.549, "mean_bond_length_angstrom": 1.731, "formation_energy_ev_per_atom": -0.043, "pressure_gpa": 9.705, "static_dielectric_constant": 9.0, "refractive_index": 2.785, "bulk_modulus_gpa": 132.043, "shear_modulus_gpa": 86.675, "electronic_dielectric_constant": 7.347, "hse06_gap_between_levels_at_gamma_ev": 1.595, "failures": [], "structure_from_the_learned_potential": {"cubic_cell_side_angstrom": 9.513, "positions_angstrom": {"B": [[4.907, 3.205, 6.049], [5.523, 5.293, 2.21], [5.609, 1.626, 6.628], [4.416, 8.934, 1.718], [5.086, 7.705, 0.32], [3.542, 7.072, 9.466], [6.884, 8.828, 4.195], [6.596, 3.143, 6.364], [2.086, 8.03, 0.088], [0.52, 8.952, 4.145], [4.092, 8.499, 6.85], [5.55, 7.465, 6.839], [3.913, 1.74, 6.128], [1.442, 7.093, 5.358], [9.076, 0.038, 6.333], [3.484, 8.985, 0.325], [4.485, 3.814, 0.098], [3.422, 5.818, 8.089], [7.051, 8.648, 8.674], [5.191, 1.753, 1.824], [8.824, 9.026, 0.841], [4.034, 5.584, 5.281], [1.667, 8.906, 5.382], [0.911, 8.435, 1.206], [2.984, 1.6, 7.586], [1.757, 4.884, 3.575], [7.45, 7.995, 1.462], [1.171, 9.356, 7.014], [6.141, 2.853, 9.315], [4.262, 6.936, 4.318], [7.626, 7.299, 4.386], [1.922, 6.386, 2.755], [5.516, 1.314, 8.436], [3.118, 9.015, 2.704], [8.442, 8.747, 4.931], [3.068, 0.178, 4.253], [4.641, 2.104, 0.28], [0.497, 0.593, 1.51], [6.995, 3.593, 7.924], [3.072, 3.77, 3.192], [4.727, 5.813, 6.867], [7.981, 0.634, 3.773], [5.821, 4.456, 8.762], [1.174, 4.534, 6.984], [2.93, 6.292, 1.406], [5.808, 4.474, 7.031], [0.22, 0.923, 3.184], [2.237, 8.008, 6.676], [9.282, 8.722, 7.811], [3.326, 8.357, 5.332], [3.586, 7.323, 2.741], [8.36, 0.78, 2.064], [8.394, 6.75, 2.869], [5.334, 6.817, 2.984], [4.014, 4.679, 1.498], [4.306, 4.339, 7.879], [8.509, 3.349, 8.843], [8.243, 8.075, 6.624], [3.337, 3.165, 6.969], [2.262, 4.829, 1.943], [1.272, 7.89, 8.124], [1.402, 9.207, 2.665], [2.755, 4.53, 4.904], [9.352, 6.508, 5.924], [4.561, 6.52, 1.476], [3.848, 0.896, 8.923], [1.828, 5.416, 8.271], [9.341, 7.393, 4.321], [4.329, 0.578, 7.312], [0.646, 7.48, 2.729], [5.4, 5.294, 4.023], [4.955, 8.045, 5.385], [4.35, 4.048, 4.61], [9.066, 7.387, 1.33], [2.561, 6.236, 4.462], [6.761, 7.66, 2.98], [4.857, 3.92, 2.991], [3.26, 2.701, 8.894], [1.228, 6.474, 6.985], [6.89, 9.335, 2.6], [9.218, 7.026, 7.586], [4.415, 7.175, 8.005]], "H": [[8.34, 5.567, 2.805], [7.71, 1.653, 4.308], [6.579, 9.17, 6.78], [2.239, 2.948, 9.434], [6.576, 5.035, 1.751], [6.854, 2.662, 0.717], [1.678, 2.999, 5.654], [6.349, 0.985, 5.962], [2.723, 2.672, 2.918], [8.586, 6.333, 8.302], [9.169, 6.483, 0.585], [7.133, 6.547, 5.128], [6.447, 5.175, 4.539], [8.347, 0.809, 8.771], [9.045, 2.384, 8.414], [0.949, 1.455, 0.819], [1.544, 4.171, 8.185], [6.342, 0.466, 8.748], [7.332, 3.173, 5.434], [1.253, 1.231, 8.586], [1.544, 4.254, 1.227], [5.755, 9.019, 4.842], [1.186, 5.642, 9.226], [6.022, 0.283, 0.911], [0.588, 1.952, 3.653], [0.934, 1.882, 7.143], [7.911, 1.773, 1.609], [3.85, 2.007, 4.08], [6.212, 5.481, 9.201], [8.656, 1.148, 6.434], [0.069, 4.121, 6.892], [8.049, 4.333, 8.055], [0.637, 4.55, 3.824], [8.83, 5.477, 5.684], [8.429, 4.715, 0.932], [0.004, 3.453, 1.159], [6.096, 2.31, 3.603]], "N": [[6.543, 7.916, 0.264], [3.458, 1.399, 4.779], [8.873, 3.903, 0.532], [2.168, 3.775, 6.11], [5.668, 0.33, 1.871], [5.513, 2.615, 2.834], [8.418, 9.311, 8.915], [6.823, 8.264, 7.219], [1.537, 1.192, 7.598]]}}, "structure_relaxed_by_dft": {"cubic_cell_side_angstrom": 9.513, "positions_angstrom": {"B": [[4.895, 3.199, 6.039], [5.533, 5.234, 2.201], [5.64, 1.593, 6.693], [4.315, 9.063, 1.739], [5.44, 6.999, 0.001], [3.712, 7.396, 0.158], [6.865, 8.834, 4.178], [6.611, 3.097, 6.426], [2.063, 8.026, 0.082], [0.566, 8.852, 4.151], [4.098, 8.467, 6.912], [5.582, 7.443, 6.85], [3.915, 1.732, 6.174], [1.458, 7.129, 5.352], [9.106, 0.06, 6.302], [3.325, 9.15, 0.418], [4.511, 3.872, 0.086], [3.423, 5.776, 7.934], [7.115, 8.542, 8.654], [5.213, 1.737, 1.774], [8.802, 9.01, 0.855], [3.991, 5.593, 5.281], [1.673, 8.952, 5.406], [0.889, 8.413, 1.228], [2.978, 1.61, 7.623], [1.759, 4.934, 3.554], [7.469, 7.887, 1.452], [1.173, 9.379, 7.061], [6.228, 3.032, 9.414], [4.299, 6.905, 4.287], [7.632, 7.286, 4.361], [1.989, 6.44, 2.734], [5.532, 1.299, 8.458], [3.054, 9.11, 2.717], [8.462, 8.776, 4.862], [3.11, 0.199, 4.262], [4.738, 2.175, 0.241], [0.452, 0.588, 1.526], [7.029, 3.689, 7.955], [3.02, 3.77, 3.246], [4.75, 5.799, 6.833], [7.906, 0.658, 3.749], [5.764, 4.535, 8.706], [1.161, 4.538, 7.009], [2.964, 6.31, 1.364], [5.819, 4.482, 7.008], [0.183, 0.887, 3.219], [2.246, 8.053, 6.703], [9.278, 8.742, 7.794], [3.336, 8.435, 5.404], [3.64, 7.374, 2.666], [8.329, 0.802, 2.06], [8.373, 6.733, 2.848], [5.314, 6.808, 2.948], [4.033, 4.716, 1.466], [4.28, 4.293, 7.848], [8.415, 3.254, 8.884], [8.258, 8.102, 6.589], [3.319, 3.148, 6.96], [2.298, 4.829, 1.939], [1.263, 7.881, 8.115], [1.375, 9.199, 2.663], [2.732, 4.531, 4.905], [9.389, 6.515, 5.894], [4.623, 6.455, 1.433], [3.85, 0.971, 8.976], [1.858, 5.455, 8.262], [9.322, 7.363, 4.292], [4.307, 0.562, 7.357], [0.662, 7.466, 2.715], [5.384, 5.309, 3.998], [4.921, 8.004, 5.409], [4.331, 4.03, 4.602], [9.078, 7.352, 1.31], [2.564, 6.243, 4.476], [6.739, 7.647, 2.967], [4.829, 3.89, 2.997], [3.31, 2.782, 8.844], [1.234, 6.487, 6.99], [6.879, 9.301, 2.519], [9.211, 7.034, 7.539], [4.448, 7.13, 8.038]], "H": [[8.305, 5.549, 2.79], [7.583, 1.671, 4.267], [6.562, 9.204, 6.82], [2.29, 3.049, 9.4], [6.589, 4.989, 1.73], [6.813, 3.038, 0.917], [1.62, 3.008, 5.665], [6.293, 0.883, 5.985], [2.653, 2.676, 2.967], [8.564, 6.335, 8.24], [9.162, 6.479, 0.522], [7.124, 6.573, 5.134], [6.431, 5.149, 4.516], [8.282, 0.799, 8.789], [8.926, 2.289, 8.407], [0.924, 1.439, 0.833], [1.533, 4.216, 8.208], [6.329, 0.456, 8.829], [7.302, 3.18, 5.449], [1.297, 1.182, 8.682], [1.557, 4.281, 1.223], [5.778, 9.042, 4.842], [1.271, 5.663, 9.255], [5.932, 0.158, 0.796], [0.557, 1.884, 3.757], [0.905, 1.908, 7.293], [7.888, 1.804, 1.607], [3.863, 2.017, 4.123], [5.947, 5.712, 9.143], [8.686, 1.178, 6.329], [0.055, 4.117, 6.952], [8.059, 4.395, 8.116], [0.624, 4.637, 3.788], [8.88, 5.477, 5.638], [8.647, 4.643, 0.965], [0.132, 3.3, 1.064], [5.943, 2.205, 3.677]], "N": [[6.661, 7.752, 0.201], [3.464, 1.401, 4.819], [8.995, 3.818, 0.497], [2.131, 3.777, 6.109], [5.652, 0.275, 1.778], [5.461, 2.552, 2.856], [8.409, 9.303, 8.92], [6.838, 8.266, 7.198], [1.529, 1.201, 7.682]]}}, "notes_on_the_results": {"known_limit": "A later test found that the cells of amorphous B₆₄H₂₉N₇ at 2.025 g/cm³ (a packing of 91) have partly unmixed. On average, B is 83% of the atoms in a cell's richer half and 45% in the other, where a random mix would give about 71% and 57%. The means over the cells may therefore depend on their size, and needn't be a uniform film's. "}, "run_times": ["melt and quenches on learned NEPs in LAMMPS, and an anneal on PET-MAD-S 1.6, 6 runs (124 to 128 atoms): 8,366 to 9,520 s each on 4 vCPUs (AMD EPYC).", "r²SCAN+rVV10 relaxation in VASP, 5 runs (124 to 128 atoms): 496 to 1,037 s each on 16 vCPUs (AMD EPYC, Intel Xeon).", "r²SCAN response to a field in VASP, 4 runs (124 to 128 atoms): 367 to 1,122 s each on 16 vCPUs (AMD EPYC, Intel Xeon).", "r²SCAN+rVV10 force constants in VASP, 3 runs (124 to 128 atoms): 431 to 805 s each on 16 vCPUs (AMD EPYC, Intel Xeon).", "r²SCAN+rVV10 elastic constants in VASP, 5 runs (124 to 128 atoms): 741 to 1,319 s each on 16 vCPUs (AMD EPYC, Intel Xeon).", "HSE06 levels in VASP, 4 runs (124 to 128 atoms): 51 to 84 s each on 16 vCPUs (AMD EPYC, Intel Xeon).", "r²SCAN optical spectrum in VASP, 4 runs (124 to 128 atoms): 130 to 311 s each on 16 vCPUs (AMD EPYC, Intel Xeon).", "r²SCAN+rVV10 force constants in VASP, with no result: 439 s on 16 vCPUs (AMD EPYC)."]}